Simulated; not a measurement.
{"formula": "CsBaYCl6", "space_group": "P-31c", "property": "effective masses", "method": {"name": "r²SCAN+rVV10 without spin–orbit coupling or phonons, as the bare bands' conductivity masses, averaged over each edge's carriers at 300 K", "program": "The DFT code and BoltzTraP2 26.3.1"}, "notes": ["A carrier's mass is the harmonic mean over directions.", "The distance to the next band is the least at one k-point, among the states within 0.1 eV of the edge.", "The remaining notes are on the crystal's structure and ground state.", "The gap of a halide in r²SCAN+rVV10 is typically 25 to 35% too narrow, by our tests."], "caution": "Some of these results are doubtful; see the notes after them.", "values": {"electron_mass_mₑ": 6.2, "electron_masses_by_direction_mₑ": {"in the ab plane": 4.4, "along c": 30}, "electron_density_of_states_mass_mₑ": 11, "effective_density_of_conduction_states_at_300_K_per_cm3": 9.1e+20, "conduction_bottom_at": "M", "distance_to_the_next_conduction_band_eV": 0.0, "hole_mass_mₑ": 14, "hole_masses_by_direction_mₑ": {"in the ab plane": 19, "along c": 8.7}, "hole_density_of_states_mass_mₑ": 22, "effective_density_of_valence_states_at_300_K_per_cm3": 2.6e+21, "valence_top_at": "M", "distance_to_the_next_valence_band_eV": 0.0}, "structure": {"cell": {"a": 7.693, "c": 13.151}, "sites": [["Cs", "2b", 0, 0, 0], ["Ba", "2c", "1/3", "2/3", 0.25], ["Y", "2d", "2/3", "1/3", 0.25], ["Cl", "12i", 0.0403, 0.3988, 0.6345]], "relaxed_in": "r²SCAN+rVV10", "starting_structure": "a calculated one from the Alexandria database"}, "ground_state": {"method": "r²SCAN+rVV10", "program": "dft", "energy_above_hull_meV_per_atom": 88, "magnetic_order": "none"}, "notes_on_the_results": {"notes": ["HSE06 puts the conduction bottom at Γ, so the electrons' masses may differ from these.", "HSE06 puts the valence top at Γ, so the holes' masses may differ from these."], "on_the_method": {"known_error": "We have no test on bands as narrow as its electrons' and holes', whose masses depend strongly on the functional, and whose real carriers often hop as small polarons."}}, "run_times": {"this_property": ["r²SCAN+rVV10 single point with band energies, 5 runs (18 atoms, 18 k-points): from 8 s (bands at 18 k-points) to 56 s (bands at 320 k-points) on 16 vCPUs, summing to 2.2 min.", "BoltzTraP2, band interpolation and Boltzmann transport (18 atoms, 22 bands, 152 irreducible k-points): 7 s on 4 vCPUs (Intel Xeon).", "Together these used 36 vCPU-minutes."]}}